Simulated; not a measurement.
{"formula": "Sr7GeN6", "space_group": "Pbcn", "property": "point defect", "of": {"defect": "Cr on Ge's site"}, "method": {"name": "r²SCAN supercell at one k-point, searched from several starting structures in PBEsol, relaxed in VASP, given its energies by single points in our DFT code, corrected for its size, and set against HSE06's band edges", "program": "VASP 6.6.1 for the supercells' structures, with our DFT code for their energies, our DFT code for the band edges and the permittivity, and pydefect 0.10.1 for the correction", "known_error": "Twenty-nine levels of Ti to Cu, nearly all in tetrahedral semiconductors, were 0.2 eV from measured ones on average, but both in gaps of over 3.5 eV were 0.8 too high; formation energies were 0.5 eV off for Schottky and Frenkel pairs, nearly all in halides, and a like calculation of neutral oxygen vacancies was 0.8 eV off. All those tests but the oxygen vacancies' had VASP's energies for the supercells, and not our DFT code's. The cells weren't relaxed again in our DFT code, which would usually change the energies only slightly. A capture's relaxation and emission peak are more sensitive to that."}, "notes": ["Charges from +2 to 0 were calculated, in a supercell of 112 atoms whose images lie 13.1 Å apart. There, at one mean-value k-point, away from Γ, VASP relaxed 14 defect structures with PBEsol, and then, with r²SCAN, the best at each charge that the defect held. A relaxation stops, often at its first step in the second functional, once it is predicted to gain under 4 meV more in the first or 8 meV in the second, and that gain is counted. One that runs out of steps may have up to 50 meV left. The size correction (after Kumagai and Oba) uses a static permittivity of 17 to 20 by axis.", "Aligned by the mean electrostatic potential, HSE06's valence-band top lies 0.53 eV below r²SCAN's, and its conduction-band bottom 0.03 eV below r²SCAN's, whose gap is 1.65 eV with the supercell's settings. Unless it is said below, a deep level stays put while those edges move, so its depth changes by that edge's shift.", "Where Cr has a partly filled d or f shell, its levels are less sure, since r²SCAN misplaces such a shell.", "Only the nearest neighbours are listed, so longer bonds may be left out.", "The remaining notes are on the crystal's structure and ground state.", "The gap in r²SCAN is typically 20 to 30% too narrow, by our tests."], "caution": "Some of these results are doubtful; see the notes after them.", "values": {"host_band_gap_eV": 2.15, "stable_charges": [2, 1, 0], "further_charges_may_be_stable": true, "transition_levels": [{"charges": "+2/+1", "above_valence_band_eV": 1.4, "below_conduction_band_eV": 0.75, "kind": "electron localised at the defect"}, {"charges": "+1/0", "above_valence_band_eV": null, "below_conduction_band_eV": null}], "formation_energy_with_fermi_level_at_valence_band_top_eV": {"+2": -2.36, "+1": -0.95, "0": null}, "formation_energy_with_fermi_level_in_mid_gap_eV": -0.2, "growth_for_these_energies": {"chemical_potentials_from_elements_at_0_K_eV": {"Cr": -3.17, "Ge": -1.08}, "in_equilibrium_with": ["solid Sr₂N from the Materials Project", "solid Sr₃CrN₄ from the Materials Project", "solid Sr₃GeN₃ from OQMD"]}, "unpaired_electrons": {"+2": 0, "+1": 1}, "capture_of_a_carrier": {"charge_before": 1, "captures": "hole", "zero_phonon_line_eV": 1.4, "relaxation_energy_eV": 0.36, "mean_phonon_energy_meV": 75, "huang_rhys_factor": 4.7, "classical_barrier_to_nonradiative_capture_eV": 0.77, "emission_peak_if_radiative_eV": 1.05, "emission_width_at_300_K_eV": 0.41}}, "structure": {"cell": {"a": 11.555, "b": 6.565, "c": 13.832}, "sites": [["Sr", "4c", 0, 0.0624, 0.25], ["Sr", "8d", 0.0383, 0.2367, 0.5211], ["Sr", "8d", 0.205, 0.3914, 0.1228], ["Sr", "8d", 0.2253, 0.3555, 0.8741], ["Ge", "4c", 0, 0.5725, 0.25], ["N", "8d", 0.0448, 0.4043, 0.3559], ["N", "8d", 0.1264, 0.2572, 0.7091], ["N", "8d", 0.1661, 0.0945, 0.9975]], "relaxed_in": "r²SCAN", "starting_structure": "a measured one from the Crystallography Open Database"}, "ground_state": {"method": "r²SCAN", "program": "our DFT code", "energy_above_hull_meV_per_atom": 0, "magnetic_order": "none"}, "notes_on_the_results": {"notes": ["The formation energies and levels are from single points in our DFT code with r²SCAN, at the same k-point, on the structures that VASP relaxed: the perfect cell's and the defect's at charges of +2, +1 and 0, and also as the trapped electron distorts it. The elements' energies are our DFT code's too, as the chemical potentials are. The structures, the spins, the orbitals that decide which states count, the band masses and the relaxation that follows a capture are VASP's. So are r²SCAN's own gap and band edges above, and the energy by which the perfect crystal traps a carrier, which therefore compares only roughly with the energies here.", "At the level (+2/+1) the electron is localised on a single Cr (one with 4 N neighbours). Its energy is taken from the orbital that it fills, in the distorted cell with that orbital empty, since r²SCAN would spread it out, and moves with the conduction-band bottom from r²SCAN to HSE06. The level (+1/0) isn't given: a further electron may well be held like the one before it, but this method can't show how deeply. It isn't known whether the defect can turn negative.", "At a charge of +2, it has 4 N at 1.76 Å, where Ge had 4 N at 1.92 Å. At a charge of +1 the defect has the localised electron. 68% of its orbital is on one Cr. The Cr's 4 bonds to N, of 1.76 Å, lengthen by 0.04 Å.", "By these energies the crystal can't form from N₂ at 1000 K and 1 bar (−1.03 eV for N), so the growth that needs the least of that gas is taken, whether or not it is the best.", "At a charge of +1 the defect can capture a hole from the valence-band top, which frees 1.40 eV. The atoms then move, by 1.3 amu^½ Å in mass-weighted distance, and give 0.36 eV to phonons, so the emission peaks at 1.05 eV. Of that relaxation, 0.15 eV is the correction for the cell's size, mostly for the ions' polarisation beyond it. The motion and its forces are only those within the cell. By the forces that set off that motion, the phonons' mean energy is 75 meV, and so the Huang–Rhys factor is 4.7. That makes the band 0.39 eV wide at half its height in the cold, and 0.41 eV at 300 K. The two states' parabolas cross 0.77 eV up, which is the classical barrier to capture without light. Any error in HSE06's gap passes into these energies. Stiff modes rule the phonons' mean energy, so the Huang–Rhys factor is a lower bound. This isn't the light of a transition within Cr's own d or f shells, which wasn't calculated. The hole is taken from its band's edge, though by this method it first traps itself in this crystal, by perhaps 0.23 eV, which would lower the zero-phonon line by as much. In our tests in GaN, this method's emission peaks were 0.15 to 0.9 eV too low.", "These further numbers aren't settled. By r²SCAN's own states, at +2, +1 and 0, without the trapped one, (+1/0) lies 0.03 eV below the conduction-band bottom.", "These numbers aren't settled, and are only for information. With the Fermi level at the valence-band top, the formation energy came out at 1.19 eV or less at a charge of 0. A bound isn't a run's energy, but that of the next charge with a weakly bound carrier added.", "With the Fermi level less than 1.18 eV above the valence-band top its energy is below zero, so it would form until it had pushed the Fermi level back."]}, "run_times": {"this_property": ["Our DFT code, r²SCAN single point (56 atoms, 8 k-points): 30 s on 4 vCPUs (AMD EPYC).", "Our DFT code, HSE06 single point with band energies (56 atoms, 6 k-points, bands at 1 k-point): 3.9 min on 32 vCPUs (AMD EPYC).", "Our DFT code, r²SCAN single point with band energies (56 atoms, 45 k-points, bands at 4 k-points): 21 s on 16 vCPUs (AMD EPYC).", "Our DFT code, r²SCAN DFPT Γ-point phonons, permittivity and Born charges with their ground state (56 atoms, 16 k-points, further k-points of its own for the field's response): 6.5 min on 16 vCPUs (AMD EPYC).", "pydefect, finite-size charge corrections, 16 runs: 2 to 5 s each on 4 vCPUs (AMD EPYC), summing to 45 s.", "Our DFT code, r²SCAN single point, 5 runs (112 atoms, 1 k-point): from 71 s to 8.6 min (spin-polarised) on 4 vCPUs (Intel Xeon), summing to 21 min.", "Our DFT code, r²SCAN single point with band energies (56 atoms, 45 k-points, bands at 12 k-points): 2.5 min on 4 vCPUs (Intel Xeon).", "Its runs, timed or not, include those on the perfect crystal, and any on an element, but not those behind its hull of competing phases."]}}